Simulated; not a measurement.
{"material": "amorphous Al₀.₆Ga₀.₄O₁.₂₉N₀.₁₄ on 4H-SiC", "family": "amorphous insulators on GaN and silicon carbide", "design": {"channel": "4H-SiC", "host": "Al", "guest": "Ga", "share": 0.4, "nitrogen": 0.1}, "what": "one cell of amorphous Al₀.₆Ga₀.₄O₁.₂₉N₀.₁₄", "formula": "Al31Ga21N8O66", "method": "Quenched from the melt with the learned potential PET-MAD, which also gave the vibrations, and relaxed with its cell in r²SCAN (our DFT code). The gap with vibrations is from one snapshot, so its difference from the gap at rest is noisy. A gap is at Γ. It passes over one filled level for every 20 anions, and up to as many empty ones that are spread over fewer than ten atoms. The optical permittivity is from r²SCAN in VASP.", "check_against_measurements": {"summary": "Barriers for holes were compared with 18 photoemission values from three groups, mostly of simple oxides on GaN. A change of insulator within one group's values was 0.63 eV off, against 1.03 eV for predicting no change, but among the metal oxides alone it was hardly better than predicting no change. Barriers for electrons failed the same check (1.6 eV off, no better than no change), and oxynitrides, the interface's own dipole and the other properties are unchecked.", "properties": {"barrier for holes": {"bar": "missed, with an error in a change of 0.63 eV, where 0.5 was allowed and predicting no change gives 1.03", "least_change_taken_as_resolved": "0.65 eV"}}, "failed": {"barrier for electrons": "an error in a change of 1.63 eV, against a bar of 0.50 and 1.60 for predicting no change"}}, "known_limit": "Against 12 measured cases on GaN and SiC, ten of this method's conduction edges were within about 0.8 eV, as often high as low. MgO's was about 3 eV too low, and that of an oxide of Al and Ti 1.5 eV too high. So a change in the barrier for electrons between insulators was no better than predicting none.", "caveats": ["By our own rule, a cell is partly crystallised if its cations' strongest Bragg peak is over half a perfect crystal's. Glassy ones have 0.15 to 0.4 of it, and some lie between.", "The hybrid's gaps of these glasses can miss those of real films by about 2 eV either way. Silica's is 9.9 eV against a measured 8.9 (Afanas'ev and Stesmans, 2000), and MgO's barriers on GaN are 2.3 eV for holes and 0.1 for electrons, against a measured 1.2 and 2.8 (Supardan and colleagues, 2019)."], "quench_ps": 14.1, "partly_crystallised": false, "density_g_cm3": 3.623, "optical_permittivity_zz": 2.967, "gap_ev": {"r2scan": 3.199, "hse06": 4.311, "dielectric_dependent_pbe0": 5.918, "dielectric_dependent_pbe0_with_vibrations": 5.72}, "cations": {"Al": {"anions_around": 4.323, "median_bond_angstrom": 1.809}, "Ga": {"anions_around": 4.143, "median_bond_angstrom": 1.888}}, "largest_force_left_ev_angstrom": 0.043, "structure_from_learned_potential": {"lattice_angstrom": [[11.696, 0.0, 0.0], [0.0, 11.696, 0.0], [0.0, 0.0, 11.696]], "sites_fractional": [["Ga", 0.7632, 0.4372, 0.2253], ["O", 0.8881, 0.5199, 0.1601], ["N", 0.6589, 0.1456, 0.7457], ["O", 0.2026, 0.0083, 0.2883], ["O", 0.3803, 0.4577, 0.1644], ["O", 0.6181, 0.9222, 0.7292], ["O", 0.7906, 0.2915, 0.1537], ["Ga", 0.9079, 0.9075, 0.1891], ["O", 0.4727, 0.217, 0.1642], ["Ga", 0.9322, 0.6734, 0.1287], ["O", 0.9748, 0.2836, 0.947], ["N", 0.7114, 0.929, 0.9384], ["O", 0.2911, 0.4734, 0.6066], ["O", 0.5114, 0.1705, 0.5747], ["Al", 0.5116, 0.073, 0.2095], ["O", 0.0912, 0.9406, 0.4586], ["Al", 0.4697, 0.9441, 0.4221], ["Al", 0.5875, 0.2648, 0.6671], ["Ga", 0.8933, 0.3875, 0.8546], ["Ga", 0.107, 0.695, 0.5966], ["O", 0.6492, 0.0979, 0.1487], ["Ga", 0.4668, 0.8572, 0.7419], ["Ga", 0.1005, 0.3869, 0.9204], ["Al", 0.886, 0.8296, 0.7113], ["Ga", 0.3883, 0.3296, 0.2507], ["Ga", 0.3659, 0.3, 0.813], ["Al", 0.5086, 0.6029, 0.6725], ["O", 0.1685, 0.0232, 0.6693], ["O", 0.3343, 0.9418, 0.4859], ["Al", 0.9999, 0.2267, 0.5088], ["Al", 0.7799, 0.6358, 0.7071], ["Al", 0.0515, 0.9717, 0.6046], ["O", 0.0233, 0.7916, 0.2074], ["O", 0.0549, 0.1657, 0.3809], ["Ga", 0.6514, 0.5261, 0.8968], ["Ga", 0.6837, 0.2487, 0.8721], ["Al", 0.2499, 0.9934, 0.1432], ["O", 0.4603, 0.8012, 0.8888], ["O", 0.0477, 0.6947, 0.0138], ["O", 0.2829, 0.7965, 0.2895], ["Ga", 0.6391, 0.8061, 0.5604], ["O", 0.4189, 0.6797, 0.097], ["Al", 0.4155, 0.6539, 0.9375], ["N", 0.8206, 0.7888, 0.1071], ["Ga", 0.5132, 0.5375, 0.1301], ["O", 0.9002, 0.3374, 0.5256], ["Al", 0.0193, 0.6498, 0.8676], ["N", 0.7397, 0.3992, 0.8619], ["O", 0.8904, 0.042, 0.0992], ["O", 0.5, 0.7502, 0.6323], ["Al", 0.3665, 0.4921, 0.4727], ["Al", 0.6402, 0.2624, 0.1232], ["O", 0.6145, 0.4117, 0.1714], ["Al", 0.106, 0.4585, 0.4338], ["Al", 0.5596, 0.0426, 0.6487], ["O", 0.3988, 0.9836, 0.174], ["O", 0.2397, 0.8579, 0.0803], ["O", 0.7745, 0.7655, 0.63], ["O", 0.49, 0.086, 0.3585], ["Al", 0.7493, 0.0397, 0.0449], ["O", 0.6568, 0.3486, 0.563], ["O", 0.0125, 0.246, 0.1625], ["Al", 0.1453, 0.7536, 0.1226], ["Al", 0.9852, 0.0299, 0.403], ["O", 0.5001, 0.8329, 0.3255], ["O", 0.5043, 0.5159, 0.5481], ["O", 0.9577, 0.0859, 0.5494], ["O", 0.6409, 0.5961, 0.7485], ["Al", 0.2966, 0.0677, 0.6166], ["Al", 0.2198, 0.882, 0.4019], ["Ga", 0.6671, 0.7384, 0.1258], ["O", 0.192, 0.6259, 0.1948], ["O", 0.9914, 0.5058, 0.9062], ["O", 0.1114, 0.3322, 0.5321], ["O", 0.8323, 0.5196, 0.6235], ["Ga", 0.1684, 0.2416, 0.1158], ["O", 0.4099, 0.6138, 0.3751], ["O", 0.3391, 0.2676, 0.958], ["Al", 0.7866, 0.7826, 0.9428], ["O", 0.2983, 0.2166, 0.6921], ["Ga", 0.2523, 0.5624, 0.7803], ["O", 0.0451, 0.5502, 0.5382], ["O", 0.6076, 0.6325, 0.2263], ["Ga", 0.2539, 0.523, 0.0908], ["O", 0.0103, 0.4285, 0.3298], ["O", 0.2206, 0.3994, 0.8067], ["O", 0.2922, 0.1581, 0.4775], ["Ga", 0.4061, 0.8196, 0.1795], ["O", 0.5016, 0.3454, 0.7566], ["Al", 0.2019, 0.1432, 0.3551], ["O", 0.4042, 0.6057, 0.7807], ["O", 0.5621, 0.8538, 0.1132], ["Al", 0.2596, 0.6532, 0.3397], ["N", 0.8744, 0.7139, 0.823], ["O", 0.6918, 0.6659, 0.9775], ["Al", 0.54, 0.6906, 0.3559], ["O", 0.274, 0.5912, 0.9496], ["O", 0.5778, 0.2638, 0.9861], ["N", 0.125, 0.6492, 0.7491], ["O", 0.7153, 0.4486, 0.3841], ["O", 0.2057, 0.1062, 0.0627], ["O", 0.6445, 0.6922, 0.4567], ["O", 0.1912, 0.7296, 0.4658], ["O", 0.4768, 0.0494, 0.9636], ["Al", 0.4362, 0.1979, 0.4499], ["Al", 0.4497, 0.1858, 0.0064], ["O", 0.5848, 0.9511, 0.5206], ["Al", 0.9703, 0.4481, 0.6193], ["Al", 0.5769, 0.4207, 0.4542], ["O", 0.0108, 0.8263, 0.6303], ["Al", 0.7802, 0.4194, 0.5194], ["O", 0.7845, 0.1632, 0.9645], ["N", 0.1483, 0.4017, 0.0761], ["O", 0.8809, 0.9695, 0.3251], ["Ga", 0.2168, 0.3419, 0.6476], ["O", 0.513, 0.5333, 0.9692], ["O", 0.8635, 0.9685, 0.7468], ["Ga", 0.5484, 0.9145, 0.9674], ["N", 0.4465, 0.3499, 0.401], ["Ga", 0.0171, 0.4074, 0.1798], ["Al", 0.903, 0.2044, 0.065], ["O", 0.4158, 0.0003, 0.693], ["O", 0.9975, 0.3648, 0.7355], ["Al", 0.73, 0.0071, 0.7966], ["O", 0.2506, 0.2515, 0.2597], ["O", 0.2373, 0.504, 0.387]]}, "structure_after_r2scan": {"lattice_angstrom": [[12.015, 0.162, 0.312], [0.162, 11.383, -0.47], [0.312, -0.47, 11.655]], "sites_fractional": [["Ga", 0.753, 0.4445, 0.22], ["O", 0.8797, 0.5234, 0.1629], ["N", 0.6501, 0.147, 0.7391], ["O", 0.2103, 0.0163, 0.3], ["O", 0.3801, 0.4542, 0.1605], ["O", 0.6147, 0.9218, 0.7293], ["O", 0.7829, 0.2956, 0.1373], ["Ga", 0.9062, 0.921, 0.1871], ["O", 0.4675, 0.207, 0.1594], ["Ga", 0.924, 0.6766, 0.1324], ["O", 0.9759, 0.2783, 0.9341], ["N", 0.7133, 0.9233, 0.9312], ["O", 0.3059, 0.4612, 0.604], ["O", 0.5055, 0.1689, 0.5719], ["Al", 0.515, 0.0526, 0.1926], ["O", 0.0858, 0.9355, 0.4622], ["Al", 0.4715, 0.9501, 0.428], ["Al", 0.5838, 0.2683, 0.6624], ["Ga", 0.8956, 0.3642, 0.8332], ["Ga", 0.119, 0.6987, 0.6101], ["O", 0.6512, 0.1032, 0.143], ["Ga", 0.4693, 0.8583, 0.7613], ["Ga", 0.0986, 0.3848, 0.9177], ["Al", 0.8834, 0.8246, 0.7109], ["Ga", 0.384, 0.3286, 0.2498], ["Ga", 0.354, 0.302, 0.8093], ["Al", 0.5104, 0.5981, 0.6805], ["O", 0.1612, 0.0095, 0.6769], ["O", 0.3336, 0.9668, 0.4982], ["Al", 0.996, 0.2344, 0.5428], ["Al", 0.7766, 0.6326, 0.7111], ["Al", 0.042, 0.9713, 0.6136], ["O", 0.0142, 0.7942, 0.2056], ["O", 0.0593, 0.1717, 0.4023], ["Ga", 0.6541, 0.5261, 0.8958], ["Ga", 0.6836, 0.25, 0.8693], ["Al", 0.2431, 0.9887, 0.1468], ["O", 0.4682, 0.7963, 0.902], ["O", 0.0423, 0.6703, 0.015], ["O", 0.2875, 0.7994, 0.3036], ["Ga", 0.6377, 0.8043, 0.5722], ["O", 0.4324, 0.6863, 0.1025], ["Al", 0.4175, 0.6497, 0.9447], ["N", 0.8178, 0.797, 0.1089], ["Ga", 0.5112, 0.5362, 0.1303], ["O", 0.9089, 0.3434, 0.492], ["Al", 0.0186, 0.6437, 0.8612], ["N", 0.7462, 0.396, 0.8558], ["O", 0.8887, 0.0462, 0.0885], ["O", 0.5013, 0.7461, 0.6427], ["Al", 0.3769, 0.4943, 0.4711], ["Al", 0.6345, 0.2613, 0.1225], ["O", 0.6058, 0.4128, 0.1806], ["Al", 0.1131, 0.4683, 0.434], ["Al", 0.5519, 0.0442, 0.6555], ["O", 0.3897, 0.979, 0.1625], ["O", 0.2275, 0.8462, 0.089], ["O", 0.7717, 0.7597, 0.6355], ["O", 0.4903, 0.0778, 0.3487], ["Al", 0.7538, 0.0408, 0.0362], ["O", 0.6595, 0.3435, 0.5562], ["O", 0.0016, 0.2551, 0.1567], ["Al", 0.1378, 0.7398, 0.122], ["Al", 0.9912, 0.0361, 0.412], ["O", 0.4949, 0.8305, 0.3277], ["O", 0.5097, 0.5191, 0.545], ["O", 0.9564, 0.0887, 0.5643], ["O", 0.6395, 0.5942, 0.7515], ["Al", 0.2936, 0.0461, 0.6438], ["Al", 0.2225, 0.8934, 0.4153], ["Ga", 0.6674, 0.7508, 0.1352], ["O", 0.1957, 0.6266, 0.2035], ["O", 0.9945, 0.4898, 0.8617], ["O", 0.11, 0.3485, 0.5351], ["O", 0.8321, 0.5127, 0.6228], ["Ga", 0.1597, 0.242, 0.1131], ["O", 0.4164, 0.6123, 0.3741], ["O", 0.3402, 0.2571, 0.9526], ["Al", 0.7879, 0.7795, 0.9453], ["O", 0.2937, 0.2036, 0.6887], ["Ga", 0.2551, 0.5594, 0.7882], ["O", 0.0461, 0.5615, 0.5494], ["O", 0.613, 0.6348, 0.221], ["Ga", 0.2541, 0.5111, 0.0929], ["O", 0.0273, 0.4669, 0.325], ["O", 0.2197, 0.3988, 0.8101], ["O", 0.2919, 0.2036, 0.465], ["Ga", 0.4002, 0.8217, 0.1934], ["O", 0.4879, 0.3508, 0.7531], ["Al", 0.199, 0.1638, 0.355], ["O", 0.4034, 0.6028, 0.788], ["O", 0.5742, 0.8831, 0.1311], ["Al", 0.2663, 0.6539, 0.3468], ["N", 0.8763, 0.7089, 0.8204], ["O", 0.69, 0.6704, 0.9813], ["Al", 0.5421, 0.6897, 0.3583], ["O", 0.2798, 0.5916, 0.9636], ["O", 0.5771, 0.2676, 0.9867], ["N", 0.1389, 0.6602, 0.7609], ["O", 0.7172, 0.4439, 0.3809], ["O", 0.1904, 0.0942, 0.0675], ["O", 0.6472, 0.6985, 0.4495], ["O", 0.2064, 0.7364, 0.4821], ["O", 0.4893, 0.0442, 0.9596], ["Al", 0.4402, 0.1997, 0.4453], ["Al", 0.4534, 0.1873, 0.0012], ["O", 0.5776, 0.9475, 0.525], ["Al", 0.9718, 0.4468, 0.6077], ["Al", 0.5832, 0.4139, 0.4491], ["O", 0.0105, 0.8224, 0.6355], ["Al", 0.7828, 0.4126, 0.5109], ["O", 0.7856, 0.1555, 0.9459], ["N", 0.141, 0.4021, 0.0707], ["O", 0.8884, 0.9929, 0.3269], ["Ga", 0.246, 0.3165, 0.5966], ["O", 0.5167, 0.5272, 0.9683], ["O", 0.8586, 0.9715, 0.7415], ["Ga", 0.5594, 0.9072, 0.9754], ["N", 0.4562, 0.3491, 0.3928], ["Ga", 0.0115, 0.4192, 0.1812], ["Al", 0.901, 0.2081, 0.0546], ["O", 0.4138, 0.9978, 0.7124], ["O", 0.9684, 0.3212, 0.6909], ["Al", 0.7248, 0.0095, 0.7943], ["O", 0.241, 0.2647, 0.2527], ["O", 0.2479, 0.5045, 0.3941]]}, "run_times": ["r²SCAN and HSE06 on the channel's crystal in our DFT code (8 atoms): 8 s on 16 vCPUs (Intel Xeon).", "melt, quench and vibrations of the glass with PET-MAD, 6 runs (126 atoms): 2,597 to 2,928 s each on 4 vCPUs (AMD EPYC).", "r²SCAN relaxation of the glass in our DFT code, 6 runs (126 atoms): 178 to 878 s each on 16 vCPUs (AMD EPYC, Intel Xeon).", "levels of the glass in our DFT code, once with HSE06 and twice with dielectric-dependent PBE0, 6 runs (126 atoms): 267 to 640 s each on 16 vCPUs (AMD EPYC, Intel Xeon).", "melt and quench of the insulator on the channel with PET-MAD, 10 runs (296 atoms): 1,294 to 2,196 s each on 16 vCPUs (AMD EPYC).", "r²SCAN relaxation of the stack in our DFT code, 10 runs (392 atoms): 162 to 432 s each on 16 vCPUs (AMD EPYC, Intel Xeon)."]}